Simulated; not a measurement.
{"series": "Ions by the loss of H from InH₃₋ₙIₙ, in the gas", "what_changes": "the number of H ligands that I replaces, n", "about": "These values are gathered from the members' own records, and the series may have further members that aren't given here. A pair of members is compared in the methods that have both. The methods disagree on it if two put it in opposite orders, each by more than any stated margin, and it's otherwise too close to tell if one is within that margin. Signs are counted likewise. A percentage is null where the mean size is within the margin. Agreement between methods doesn't show that they're right.", "quantities": [{"quantity": "the threshold at 0 K of dissociative attachment, with the electron on what is lost, in eV", "methods_and_checks": ["A threshold is the least energy that an electron has to bring for the parts at rest, with no barrier or resonance calculated, and a negative one means that the step gives out energy. Single points in PySCF, in a triple-zeta basis with diffuse functions (quadruple zeta for CCSD(T)), on ωB97X-D3(BJ) structures, with a shared spin–orbit shift and, unless the value is vertical, zero-point energy. A member may never have been made. Each ion has the lowest form that any start reached. Other isomers weren't searched for, and may lie lower. Thresholds of attachment aren't checked against measurements."], "members": [{"member": "e⁻ + InH3 → InH2 + H⁻", "ωB97M-V": 2.3, "PBE0-D3(BJ)": 2.33, "r²SCAN-D4": 2.25, "B2GP-PLYP-D3(BJ)": 2.44, "CCSD(T)": 2.32}, {"member": "e⁻ + InH2I → InHI + H⁻", "ωB97M-V": 2.15, "PBE0-D3(BJ)": 2.16, "r²SCAN-D4": 2.07, "B2GP-PLYP-D3(BJ)": 2.25, "CCSD(T)": 2.16}, {"member": "e⁻ + InHI2 → InI2 + H⁻", "ωB97M-V": 1.96, "PBE0-D3(BJ)": 1.96, "r²SCAN-D4": 1.88, "B2GP-PLYP-D3(BJ)": 2.03, "CCSD(T)": 1.97}], "agreement": {"margin": 0.05, "all methods": {"on_each_member's_sign": {"agree": 3, "disagree": 0}, "on_each_pair's_order": {"agree": 3, "disagree": 0}}, "PBE0-D3(BJ) against ωB97M-V": {"on_each_member's_sign": {"agree": 3, "disagree": 0}, "on_each_pair's_order": {"agree": 3, "disagree": 0}, "mean_difference": 0.0133, "mean_absolute_difference_as_percent_of_the_mean_size": 0.6, "mean_absolute_difference_in_changes_between_members_as_percent_of_their_mean_size": 8.8}, "r²SCAN-D4 against ωB97M-V": {"on_each_member's_sign": {"agree": 3, "disagree": 0}, "on_each_pair's_order": {"agree": 3, "disagree": 0}, "mean_difference": -0.07, "mean_absolute_difference_as_percent_of_the_mean_size": 3.3, "mean_absolute_difference_in_changes_between_members_as_percent_of_their_mean_size": 8.8}, "B2GP-PLYP-D3(BJ) against ωB97M-V": {"on_each_member's_sign": {"agree": 3, "disagree": 0}, "on_each_pair's_order": {"agree": 3, "disagree": 0}, "mean_difference": 0.103, "mean_absolute_difference_as_percent_of_the_mean_size": 4.8, "mean_absolute_difference_in_changes_between_members_as_percent_of_their_mean_size": 20.6}, "CCSD(T) against ωB97M-V": {"on_each_member's_sign": {"agree": 3, "disagree": 0}, "on_each_pair's_order": {"agree": 3, "disagree": 0}, "mean_difference": 0.0133, "mean_absolute_difference_as_percent_of_the_mean_size": 0.6, "mean_absolute_difference_in_changes_between_members_as_percent_of_their_mean_size": 2.9}}}, {"quantity": "the threshold at 0 K of dissociative ionisation, in eV", "methods_and_checks": ["A threshold is the least energy that an electron has to bring for the parts at rest, with no barrier or resonance calculated, and a negative one means that the step gives out energy. Single points in PySCF, in a triple-zeta basis with diffuse functions (quadruple zeta for CCSD(T)), on ωB97X-D3(BJ) structures, with a shared spin–orbit shift and, unless the value is vertical, zero-point energy. A member may never have been made. Each ion has the lowest form that any start reached. Other isomers weren't searched for, and may lie lower. The check that follows covers only the members that are marked as within it. On 16 measured thresholds of dissociative ionisation (of halomethanes, three hydrides and three carbonyls), ωB97M-V is off by a mean of 0.25 eV (2.1%), which passes the limit of 3% that was set beforehand, as do its trends."], "members": [{"member": "e⁻ + InH3 → InH2⁺ + H + 2 e⁻", "ωB97M-V": 9.72, "PBE0-D3(BJ)": 9.62, "r²SCAN-D4": 9.72, "B2GP-PLYP-D3(BJ)": 9.6, "CCSD(T)": 9.72}, {"member": "e⁻ + InH2I → InHI⁺ + H + 2 e⁻", "ωB97M-V": 9.96, "PBE0-D3(BJ)": 9.82, "r²SCAN-D4": 9.91, "B2GP-PLYP-D3(BJ)": 9.78, "CCSD(T)": 9.93}, {"member": "e⁻ + InHI2 → InI2⁺ + H + 2 e⁻", "ωB97M-V": 10.12, "PBE0-D3(BJ)": 9.95, "r²SCAN-D4": 10.05, "B2GP-PLYP-D3(BJ)": 9.87, "CCSD(T)": 10.06}], "agreement": {"margin": 0.05, "all methods": {"on_each_member's_sign": {"agree": 3, "disagree": 0}, "on_each_pair's_order": {"agree": 3, "disagree": 0}}, "PBE0-D3(BJ) against ωB97M-V": {"on_each_member's_sign": {"agree": 3, "disagree": 0}, "on_each_pair's_order": {"agree": 3, "disagree": 0}, "mean_difference": -0.137, "mean_absolute_difference_as_percent_of_the_mean_size": 1.4, "mean_absolute_difference_in_changes_between_members_as_percent_of_their_mean_size": 17.5}, "r²SCAN-D4 against ωB97M-V": {"on_each_member's_sign": {"agree": 3, "disagree": 0}, "on_each_pair's_order": {"agree": 3, "disagree": 0}, "mean_difference": -0.04, "mean_absolute_difference_as_percent_of_the_mean_size": 0.4, "mean_absolute_difference_in_changes_between_members_as_percent_of_their_mean_size": 17.5}, "B2GP-PLYP-D3(BJ) against ωB97M-V": {"on_each_member's_sign": {"agree": 3, "disagree": 0}, "on_each_pair's_order": {"agree": 3, "disagree": 0}, "mean_difference": -0.183, "mean_absolute_difference_as_percent_of_the_mean_size": 1.8, "mean_absolute_difference_in_changes_between_members_as_percent_of_their_mean_size": 32.5}, "CCSD(T) against ωB97M-V": {"on_each_member's_sign": {"agree": 3, "disagree": 0}, "on_each_pair's_order": {"agree": 3, "disagree": 0}, "mean_difference": -0.03, "mean_absolute_difference_as_percent_of_the_mean_size": 0.3, "mean_absolute_difference_in_changes_between_members_as_percent_of_their_mean_size": 15.0}}}, {"quantity": "the threshold at 0 K of dissociative attachment, with the electron on what remains, in eV", "methods_and_checks": ["A threshold is the least energy that an electron has to bring for the parts at rest, with no barrier or resonance calculated, and a negative one means that the step gives out energy. Single points in PySCF, in a triple-zeta basis with diffuse functions (quadruple zeta for CCSD(T)), on ωB97X-D3(BJ) structures, with a shared spin–orbit shift and, unless the value is vertical, zero-point energy. A member may never have been made. Each ion has the lowest form that any start reached. Other isomers weren't searched for, and may lie lower. Thresholds of attachment aren't checked against measurements."], "members": [{"member": "e⁻ + InH3 → InH2⁻ + H", "ωB97M-V": 1.71, "PBE0-D3(BJ)": 1.59, "r²SCAN-D4": 1.62, "B2GP-PLYP-D3(BJ)": 1.63, "CCSD(T)": 1.63}, {"member": "e⁻ + InH2I → InHI⁻ + H", "ωB97M-V": 0.58, "PBE0-D3(BJ)": 0.5, "r²SCAN-D4": 0.54, "B2GP-PLYP-D3(BJ)": 0.47, "CCSD(T)": 0.52}, {"member": "e⁻ + InHI2 → InI2⁻ + H", "ωB97M-V": -0.56, "PBE0-D3(BJ)": -0.65, "r²SCAN-D4": -0.61, "B2GP-PLYP-D3(BJ)": -0.73, "CCSD(T)": -0.62}], "agreement": {"margin": 0.05, "all methods": {"on_each_member's_sign": {"agree": 3, "disagree": 0}, "on_each_pair's_order": {"agree": 3, "disagree": 0}}, "PBE0-D3(BJ) against ωB97M-V": {"on_each_member's_sign": {"agree": 3, "disagree": 0}, "on_each_pair's_order": {"agree": 3, "disagree": 0}, "mean_difference": -0.0967, "mean_absolute_difference_as_percent_of_the_mean_size": 10.2, "mean_absolute_difference_in_changes_between_members_as_percent_of_their_mean_size": 1.8}, "r²SCAN-D4 against ωB97M-V": {"on_each_member's_sign": {"agree": 3, "disagree": 0}, "on_each_pair's_order": {"agree": 3, "disagree": 0}, "mean_difference": -0.06, "mean_absolute_difference_as_percent_of_the_mean_size": 6.3, "mean_absolute_difference_in_changes_between_members_as_percent_of_their_mean_size": 2.2}, "B2GP-PLYP-D3(BJ) against ωB97M-V": {"on_each_member's_sign": {"agree": 3, "disagree": 0}, "on_each_pair's_order": {"agree": 3, "disagree": 0}, "mean_difference": -0.12, "mean_absolute_difference_as_percent_of_the_mean_size": 12.6, "mean_absolute_difference_in_changes_between_members_as_percent_of_their_mean_size": 4.0}, "CCSD(T) against ωB97M-V": {"on_each_member's_sign": {"agree": 3, "disagree": 0}, "on_each_pair's_order": {"agree": 3, "disagree": 0}, "mean_difference": -0.0667, "mean_absolute_difference_as_percent_of_the_mean_size": 7.0, "mean_absolute_difference_in_changes_between_members_as_percent_of_their_mean_size": 0.9}}}]}